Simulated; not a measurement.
{"formula": "GdCu2O4", "space_group": "C2/c", "property": "a calculation that gave no result", "of": {"calculation": "a search for hops corrected by DFT", "settings": {"ion": "O", "by": "vacancy", "directions": 1}}, "method": {"name": "a search for hops corrected by DFT, for the crystal as relaxed in r²SCAN", "program": "UPET 0.3.1, and the DFT code"}, "notes": ["The remaining notes are on the crystal's structure and ground state.", "r²SCAN can choose the wrong magnetic order, or give one to a crystal that really has none."], "caution": "The crystal's structure or ground state is in some doubt; see the notes after the results.", "structure": {"cell": {"a": 7.926, "b": 9.613, "c": 5.656, "beta": 133.74}, "sites": [["Gd", "4e", 0, 0.3754, 0.25], ["Cu", "4a", 0, 0, 0], ["Cu", "4c", 0.25, 0.25, 0], ["O", "8f", 0.1526, 0.178, 0.1901], ["O", "8f", 0.2145, 0.4244, 0.1019]], "relaxed_in": "r²SCAN", "starting_structure": "a calculated one from the Materials Project"}, "ground_state": {"method": "r²SCAN", "program": "dft", "energy_above_hull_meV_per_atom": 0, "magnetic_order": "antiferromagnetic"}, "notes_on_the_results": {"notes": ["No barrier is given for O by vacancies, since DFT didn't settle the saddle in 10 steps from the learned potential's structure. The search ran in the learned potential PET-OMat, in a supercell of 84 atoms that repeats every 9.6 Å, with the crystal's lattice held. The vacancy is made by removing O²⁻, against a uniform background charge. As the potential relaxes it, without DFT, the vacancy is lowest at O2. It is as low at O1. In r²SCAN, with the potential's correction for the cell's size, O2 is the lowest, and O1 is as low. Energies are counted from the vacancy's lowest form, and the potential's values, with the same correction for the cell's size, are in brackets. Those values and all of the potential's other figures below come from structures that the potential relaxed and DFT didn't. The vacancy's hops calculated in r²SCAN are one from O1 to O1, of 2.93 Å along [2 0 −1], with its saddle at 0.63 eV (0.69); one from O2 to O2, of 2.95 Å in the ac plane, at 0.66 eV (0.65); one from O1 to O2, of 2.59 Å, at 0.87 eV (0.81). DFT's steps broke off before they had settled the saddle at 0.66 eV, so that energy is only the last step's, and is no result. The potential's own energies, on structures that it relaxed and DFT didn't, give 0.81 eV. Taken as they stand, DFT's give a path along [101] at 0.87 eV, which includes −0.05 eV for the cell's size, from structures that the potential relaxed and DFT didn't. That figure comes from a run that broke down, so it is no result. In the supercell the potential has 0.86 eV for the saddle that limits its own easiest path, and on the same structures, with no atom moved, a second potential, MACE-MPA-0, has 0.80 eV.", "The remaining notes are on the crystal's structure and ground state.", "Without a U, the gap in r²SCAN of a compound with moments on an open d shell can be several times too narrow."]}, "run_times": {"this_calculation": ["The learned potential PET-OMat, relaxations and nudged elastic bands for a vacancy's hops, then single points of the smaller cell in MACE-MPA-0 (83 atoms, at least 9 paths, minima and saddles relaxed again with 251 atoms): 7.1 min on 16 vCPUs (AMD EPYC).", "The learned potential PET-OMat, finite-difference Hessian to precondition DFT's steps, 5 runs (83 atoms): 49 to 61 s each on 4 vCPUs, summing to 4.6 min.", "r²SCAN single point, 27 runs (83 atoms, 6 k-points, spin-polarised, charged cell): 32 s to 1.8 min each on 16 vCPUs, summing to 28 min.", "Together these used 9.5 vCPU-hours."]}}